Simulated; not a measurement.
{"formula": "LiUN2", "space_group": "I4_1/amd", "property": "electric field gradients and quadrupole couplings", "method": {"name": "r²SCAN", "program": "dft", "known_error": "In our tests on 74 crystals, none a known magnet or with a U, 83 quadrupole couplings lay typically 10% from the measured ones, but small ones can be far off, and in four salts with nearly degenerate d orbitals Fe's Mössbauer splittings were mostly 1.6 to 3 times too large."}, "notes": ["The gradients are for atoms at rest. Vzz is the tensor's principal value of largest size. A coupling is the size of eQVzz/h, for the isotope's tabulated quadrupole moment Q (Stone, IAEA, INDC(NDS)-0833, 2021).", "Spin–orbit coupling is left out, which can move the gradients at and beside U. In our tests it moved some heavy elements' by next to nothing, and Bi's in Bi₂Se₃ by over half.", "The gradients are those of the magnetic state, whose order, uneven filling of the orbitals or slight distortion can give a site a gradient or an asymmetry that the structure's symmetry forbids. Where it makes a site's atoms differ, the largest is given. An NQR line leaves out the hyperfine field of that order, which would split it.", "The remaining notes are on the crystal's structure and ground state.", "A partly filled 5f shell has several states in r²SCAN, and a calculation can end in one that is up to 0.1 eV per atom above the lowest, with another gap and another ranking of the magnetic orders. In our tests against measurement, r²SCAN bound U₂N₃ too strongly, by 0.12 to 0.15 eV per atom, though it had UN's formation energy right.", "The ground state's moments on uranium are the spins alone, without the orbital moments that spin–orbit coupling brings. The real moments on uranium, and their order, may be quite different, or they may vanish.", "r²SCAN puts the filled 5f levels of uranium too high and the empty ones too low, so the real gap may be much wider than r²SCAN's.", "With spin–orbit coupling a gap in r²SCAN is usually too narrow, so it needn't be nearer the real one than the gap without.", "r²SCAN can choose the wrong magnetic order, or give one to a crystal that really has none."], "structure": {"origin_choice": 2, "cell": {"a": 4.39, "c": 11.083}, "sites": [["Li", "4a", 0, 0.75, 0.125], ["U", "4b", 0, 0.25, 0.375], ["N", "8e", 0, 0.25, 0.167]], "relaxed_in": "r²SCAN", "starting_structure": "a measured one from the Crystallography Open Database"}, "values": {"sites": {"Li": {"Vzz_1e21_V_per_m2": 0.24, "asymmetry": 0.0, "isotope": "7Li", "quadrupole_coupling_size_MHz": 0.232, "highest_NQR_line_MHz": 0.116}, "U": {"Vzz_1e21_V_per_m2": null}, "N": {"Vzz_1e21_V_per_m2": -1.83, "asymmetry": 0.64, "Vzz_axis": "at right angles to c (towards a neighbouring U)", "isotope": "14N", "quadrupole_coupling_size_MHz": 0.903, "highest_NQR_line_MHz": 0.822}}}, "ground_state": {"method": "r²SCAN", "program": "dft", "energy_above_hull_meV_per_atom": 0, "magnetic_order": "antiferromagnetic"}, "notes_on_the_results": {"notes": ["In 10²¹ V/m², Vzz comes out as −5.89 (asymmetry 0.00) at U. That isn't given as a value, since the f shell may be partly filled, and this calculation can't be relied on for which of its orbitals are filled.", "By Löwdin's projections, N's p orbital along the axis of Vzz holds 1.33 electrons, and the two across it 1.37 each on average. These counts move charge from anions to cations, so they compare only between sites with like neighbours, and to about 0.03 electron. In our tests an imbalance of under 0.2 electron followed the gradient poorly."]}, "run_times": {"this_property": ["r²SCAN single point with electric field gradients (8 atoms, 400 k-points, spin-polarised): 53 s on 4 vCPUs (AMD EPYC).", "r²SCAN single point (8 atoms, 400 k-points, spin-polarised): 49 s on 4 vCPUs (AMD EPYC).", "Together these used 6.8 vCPU-minutes."]}}